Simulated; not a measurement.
{"formula": "Ra3AsBr3", "space_group": "Pm-3m", "property": "refractive index and optical absorption", "method": {"name": "r²SCAN+rVV10 by independent particles, moved to HSE06's gap, without excitons, local fields, phonons or spin–orbit coupling", "program": "dft", "known_error": "In our tests on 54 crystals with direct gaps over 1.2 eV, it missed the refractive index measured below the gap by 3% on average, while Abbe numbers were about a quarter too high, and absorption near the edge was often only half the measured."}, "notes": ["The onsets share the error of HSE06's gap. In our tests on 150 semiconductors to which it gave 1 to 4 eV, HSE06 missed the measured gap by 0.3 eV on average, and was up to about 1 eV too narrow in ionic ones.", "The remaining notes are on the crystal's structure and ground state.", "Nearly all the compounds of Ra from which the hull is built are copies of like elements' compounds, so a missing competing phase is likelier than usual.", "The gap in r²SCAN+rVV10 is typically 20 to 30% too narrow, by our tests."], "caution": "Some of these results are doubtful; see the notes after them.", "structure": {"cell": {"a": 6.775}, "sites": [["Ra", "3c", 0, 0.5, 0.5], ["As", "1b", 0.5, 0.5, 0.5], ["Br", "3d", 0.5, 0, 0]], "relaxed_in": "r²SCAN+rVV10", "starting_structure": "a guess, made by putting other elements into another crystal's structure, with its cell estimated from like compounds, by learned potentials and a fit to DFT's volumes"}, "values": {"refractive_index_at_long_wavelengths": 2.13, "electronic_permittivity": 4.55, "refractive_index_at_589_nm": 2.36, "abbe_number": null, "onset_of_direct_absorption_at_1_per_μm_eV": 1.6, "onset_above_band_gap_eV": 0.01, "onset_of_direct_absorption_at_10_per_μm_eV": 2.03, "direct_absorption_at_589_nm_per_μm": 12, "efficiency_of_an_ideal_solar_cell_0.5_μm_thick_by_direct_absorption_percent": 30.2}, "ground_state": {"method": "r²SCAN+rVV10", "program": "dft", "energy_above_hull_meV_per_atom": 69, "magnetic_order": "none"}, "notes_on_the_results": {"notes": ["Every transition is moved up by 0.36 eV, which makes the least direct gap 1.59 eV, as in HSE06. That is also its band gap.", "The transition across r²SCAN+rVV10's least direct gap, at Γ, is weak: its Kane energy 2|p|²/m is 0.94 eV, as a mean over polarisations. Several states lie at each end, and the Kane energy is summed over those at one end. The first transition at that point whose mean Kane energy is 1 eV or more lies 0.03 eV higher.", "Up to 9 eV, the mean ε₂, smoothed by 0.1 eV, has peaks of 2.5 at 2.2 eV, 2.6 at 4.7 eV, 4.4 at 6.1 eV and 3.9 at 7.9 eV.", "Light of 589 nm lies above the direct gap, so the index there is the real part of a complex one, which we haven't tested and which can change fast with the wavelength. The index doesn't rise from 656 nm to 486, where it is 2.44 and 2.07, so it has no Abbe number.", "Sunlight (AM1.5G) offers 25.9 mA/cm² above the band gap of 1.59 eV, of which a film 500 nm thick on a mirror, with no reflection at its front, absorbs 25.5. With only the radiative loss of a perfect absorber with that gap, a film's efficiency would be 30.2%."]}, "run_times": {"this_property": ["HSE06 single point with band energies (7 atoms, 54 k-points, bands at 2 k-points): 21 s on 16 vCPUs (Intel Xeon).", "r²SCAN+rVV10 single point with independent-particle optics, 2 runs (7 atoms, 54 k-points): 28 s (1 k-point for the optics, 29 empty bands) and 2.4 min (67 empty bands, k·p interpolation between the k-points) on 4 vCPUs (Intel Xeon).", "Together these used 17 vCPU-minutes."]}}